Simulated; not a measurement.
{"formula": "MnFeP", "space_group": "Pnma", "property": "phonon spectrum", "method": {"name": "harmonic phonons by finite displacements in r²SCAN", "program": "The DFT code for the forces and phonopy 4.13 for the interpolation, with our own scripts for the force constants and sums", "known_error": "In our tests on crystals that r²SCAN makes magnetic metals, the highest optical frequency at Γ, without any longitudinal shift, was typically 4% from the measured one and at worst 19% (12 crystals), but it gave a stable ferromagnet (hcp Co) a large imaginary mode in two programs."}, "notes": ["The force constants are from frozen waves at 9 distinct wavevectors, on a superlattice that is at least 13 Å across.", "The electrons are smeared by 0.15 eV, which weakens any anomaly that comes from the Fermi surface.", "The sums over the modes are given whether or not the crystal survives to each temperature, and leave out anharmonicity, thermal expansion, the electrons' part and the spins' part.", "The k-points can move a metal's low modes far: in our tests a denser mesh raised one by half in one metal, and made a large imaginary one real in another.", "An instability that the Fermi surface causes between the calculated wavevectors could be missed, as could a weak one to a uniform strain.", "The Debye temperature is that of a Debye spectrum with the same mean frequency, and can lie far from the usual one, which rests on the sound waves.", "The dispersion's lines are in the reciprocal axes of the conventional cell, and run from Γ up to the wave that doubles the primitive cell. A point with * is interpolated, which is least sure for the lowest branches, and can make a real mode imaginary.", "Wavevectors q are in the reciprocal axes of the conventional cell.", "The remaining notes are on the crystal's structure and ground state.", "A real form can lie above another if it is made at high pressure or temperature. DFT can also misrank two forms, as r²SCAN puts rutile above anatase, and hcp Co above bcc.", "r²SCAN puts the magnetic metals Cr, Fe and Co too low in energy beside many of their compounds, so one that has been made can seem unstable, most of all where that element is among its competing phases.", "r²SCAN can give a metal moments that are too large, or that the real one lacks, and can choose the wrong order.", "r²SCAN's large moments on Mn made several metals' volumes over 5% too large in our tests."], "caution": "Some of these results are doubtful; see the notes after them.", "values": {"has_imaginary_modes": false, "highest_frequency_cm-1": 443, "optical_frequencies_at_gamma_cm-1": [145, 162, 164, 176, 178, 179, 182, 187, 197, 198, 216, 217, 219, 220, 221, 240, 242, 252, 264, 285, 306, 344, 345, 351, 362, 398, 412, 415, 422, 423, 427, 427, 435], "frequencies_at_zone_boundary_cm-1": {"q = (0, 0, 1/2)": [97, 97, 106, 106, 161, 161, 168, 168, 180, 180, 189, 189, 202, 202, 212, 212, 235, 235, 236, 236, 250, 250, 295, 295, 346, 346, 360, 360, 406, 406, 422, 422, 423, 423, 441, 441], "q = (1/2, 0, 0)": [106, 106, 107, 107, 150, 150, 161, 161, 185, 185, 188, 188, 202, 202, 212, 212, 238, 238, 246, 246, 251, 251, 298, 298, 349, 349, 369, 369, 410, 410, 420, 420, 422, 422, 434, 434], "q = (1/2, 0, 1/2)": [114, 114, 129, 129, 135, 135, 156, 156, 180, 180, 199, 199, 215, 215, 217, 217, 244, 244, 246, 246, 253, 253, 264, 264, 349, 349, 370, 370, 412, 412, 416, 416, 426, 426, 438, 438], "q = (0, 1/2, 1/2)": [137, 137, 152, 152, 168, 168, 171, 171, 178, 178, 190, 190, 200, 200, 208, 208, 234, 234, 249, 249, 273, 273, 318, 318, 338, 338, 365, 365, 408, 408, 418, 418, 422, 422, 432, 432], "q = (0, 1/2, 0)": [146, 146, 148, 148, 156, 156, 172, 172, 179, 179, 203, 203, 212, 212, 213, 213, 230, 230, 248, 248, 265, 265, 305, 305, 332, 332, 367, 367, 414, 414, 414, 414, 421, 421, 432, 432], "q = (1/2, 1/2, 0)": [151, 151, 151, 151, 165, 165, 165, 165, 187, 187, 187, 187, 206, 206, 206, 206, 239, 239, 239, 239, 288, 288, 288, 288, 351, 351, 351, 351, 415, 415, 415, 415, 429, 429, 429, 429], "q = (1/2, 1/2, 1/2)": [153, 153, 153, 153, 166, 166, 166, 166, 180, 180, 180, 180, 208, 208, 208, 208, 230, 230, 230, 230, 300, 300, 300, 300, 354, 354, 354, 354, 418, 418, 418, 418, 426, 426, 426, 426]}, "dispersion_cm-1": {"(ζ, 0, 0)": {"ζ = 0": [0, 0, 0, 145, 162, 164, 176, 178, 179, 182, 187, 197, 198, 216, 217, 219, 220, 221, 240, 242, 252, 264, 285, 306, 344, 345, 351, 362, 398, 412, 415, 422, 423, 427, 427, 435], "ζ = 1/4*": [54, 58, 85, 138, 153, 156, 160, 178, 182, 188, 189, 199, 200, 203, 214, 216, 230, 233, 236, 246, 246, 266, 291, 299, 346, 353, 355, 367, 401, 415, 418, 419, 422, 422, 431, 434], "ζ = 1/2": [106, 106, 107, 107, 150, 150, 161, 161, 185, 185, 188, 188, 202, 202, 212, 212, 238, 238, 246, 246, 251, 251, 298, 298, 349, 349, 369, 369, 410, 410, 420, 420, 422, 422, 434, 434]}, "(0, ζ, 0)": {"ζ = 0": [0, 0, 0, 145, 162, 164, 176, 178, 179, 182, 187, 197, 198, 216, 217, 219, 220, 221, 240, 242, 252, 264, 285, 306, 344, 345, 351, 362, 398, 412, 415, 422, 423, 427, 427, 435], "ζ = 1/4*": [96, 96, 142, 149, 156, 158, 162, 167, 170, 181, 201, 201, 202, 204, 213, 217, 218, 231, 245, 255, 265, 277, 282, 307, 336, 339, 359, 365, 407, 409, 419, 420, 420, 427, 431, 435], "ζ = 1/2": [146, 146, 148, 148, 156, 156, 172, 172, 179, 179, 203, 203, 212, 212, 213, 213, 230, 230, 248, 248, 265, 265, 305, 305, 332, 332, 367, 367, 414, 414, 414, 414, 421, 421, 432, 432]}, "(0, 0, ζ)": {"ζ = 0": [0, 0, 0, 145, 162, 164, 176, 178, 179, 182, 187, 197, 198, 216, 217, 219, 220, 221, 240, 242, 252, 264, 285, 306, 344, 345, 351, 362, 398, 412, 415, 422, 423, 427, 427, 435], "ζ = 1/4*": [51, 57, 92, 132, 148, 161, 171, 171, 182, 183, 191, 195, 204, 205, 216, 216, 227, 231, 236, 240, 251, 267, 271, 308, 344, 346, 355, 362, 400, 413, 414, 422, 423, 430, 434, 435], "ζ = 1/2": [97, 97, 106, 106, 161, 161, 168, 168, 180, 180, 189, 189, 202, 202, 212, 212, 235, 235, 236, 236, 250, 250, 295, 295, 346, 346, 360, 360, 406, 406, 422, 422, 423, 423, 441, 441]}}, "density_of_states": {"bin_width_cm-1": 25, "percent_of_modes": [0, 0, 1, 1, 2, 6, 12, 11, 12, 10, 5, 4, 2, 5, 6, 0, 15, 8]}, "mean_frequency_cm-1": 267, "mean_frequency_by_element_cm-1": {"Mn": 186, "Fe": 262, "P": 351}, "debye_temperature_of_the_mean_frequency_K": 512, "widest_gap_cm-1": 26, "branch_groups": [{"branches": 24, "range_cm-1": [0, 318], "kinetic_energy_percent": {"Mn": 48, "Fe": 40, "P": 12}}, {"branches": 4, "range_cm-1": [331, 372], "kinetic_energy_percent": {"P": 76, "Fe": 17}}, {"branches": 8, "range_cm-1": [398, 443], "kinetic_energy_percent": {"P": 77, "Fe": 21}}], "zero_point_energy_meV_per_atom": 49.6, "vibrational_free_energy_meV_per_atom": {"50 K": 50, "100 K": 48, "200 K": 38, "298 K": 19, "600 K": -79, "1000 K": -267}, "vibrational_entropy_J_per_K_mol_atoms": {"50 K": 0.8, "100 K": 4.7, "200 K": 14.6, "298 K": 22.6, "600 K": 38.7, "1000 K": 51.1}, "isochoric_heat_capacity_J_per_K_mol_atoms": {"50 K": 2.5, "100 K": 9.7, "200 K": 18.3, "298 K": 21.5, "600 K": 24.0, "1000 K": 24.6}, "isochoric_specific_heat_at_298_K_J_per_g_K": 0.455, "mean_on_site_force_constant_N_per_m": {"Mn": 122, "Fe": 251, "P": 242}, "rms_displacement_along_one_axis_at_298_K_Å": {"Mn": 0.071, "Fe": 0.057, "P": 0.061}, "rms_displacement_along_one_axis_at_0_K_Å": {"Mn": 0.042, "Fe": 0.036, "P": 0.042}, "rms_displacement_by_axis_at_298_K_Å": {"Mn": {"a": 0.075, "b": 0.072, "c": 0.066}, "Fe": {"a": 0.059, "b": 0.056, "c": 0.056}, "P": {"a": 0.062, "b": 0.059, "c": 0.062}}}, "structure": {"cell": {"a": 5.876, "b": 3.57, "c": 6.626}, "sites": [["Mn", "4c", 0.0189, 0.25, 0.1769], ["Fe", "4c", 0.1553, 0.25, 0.5627], ["P", "4c", 0.2819, 0.25, 0.8754]], "relaxed_in": "r²SCAN", "starting_structure": "a calculated one from the Materials Project"}, "ground_state": {"method": "r²SCAN", "program": "dft", "energy_above_hull_meV_per_atom": 36, "magnetic_order": "ferromagnetic"}, "notes_on_the_results": {"notes": ["Those differ slightly, which adds to the error of any difference between the runs, and can by itself fail a check.", "The zone's boundary is listed only where a wave doubles the cell. The softest mode there has 52% of its kinetic energy on Mn, 28% on Fe and 19% on P, and moves the atoms mostly along a. Mn moves furthest.", "It's calculated as a metal, without LO–TO splitting, so if the real crystal has a gap, the top of each band of modes may be too low.", "The forces are those of its calculated ferromagnetic order at 0 K.", "The remaining notes are on the crystal's structure and ground state.", "The crystal lies 36 meV per atom above another structure of this formula, one built by analogy with a form of MnNiP, in space group P-62m."]}, "run_times": {"this_property": ["r²SCAN single point, 56 runs (spin-polarised): from 41 s (12 atoms, 720 k-points) to 21 min (48 atoms, 180 k-points) on 16 vCPUs, summing to 4.7 h.", "r²SCAN single point, 13 runs (48 atoms, 180 k-points, spin-polarised): 70 min to 2.4 h each on 16 vCPUs, summing to 25 h.", "phonopy, phonon spectrum and thermal properties from given force constants (12 atoms): 2 s on 4 vCPUs (AMD EPYC).", "phonopy, phonon density of states from given force constants (12 atoms): 2 s on 4 vCPUs (AMD EPYC).", "phonopy, phonon dispersion from given force constants (12 atoms): 2 s on 4 vCPUs (AMD EPYC).", "Together these used 469 vCPU-hours."]}}